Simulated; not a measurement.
{"formula": "Sc4RhPd5", "space_group": "C2/m", "property": "optical response and colour of a metal", "method": {"name": "r²SCAN", "program": "dft", "known_error": "In our tests on 21 metals, its reflectance near 633 nm missed the measured one by 4 percentage points in the median, but by 19 to 28 in copper, TiN and AuAl₂, and in an earlier test by 38 in VN."}, "notes": ["The spectrum is that of independent particles, without local fields or spin–orbit coupling. The free electrons' damping isn't calculated, but taken as 0.1 eV. The transitions between bands are smeared by 0.1 eV, and their lifetimes, which would smooth peaks and dips, are left out.", "A reflectance is a flat surface's at normal incidence, and the colour is that of its mirror reflection in daylight. They and ε are means over polarisations. The film is free-standing and has that mean ε, and the sunlight is AM1.5G. The sphere is far smaller than the wavelength, and a value for a range is a mean over photon energy.", "The lowest plasmon is taken as the first energy at which ε₁ rises through zero with an ε₂ under 2, or under 5 if that zero is sharp. The strongest peak of energy loss can lie far higher. Over 8 eV ε₁ often grazes zero, so the plasmon can be many eV wide, and another zero could have counted. Its energy hasn't been tested against measurement."], "structure": {"cell": {"a": 14.752, "b": 4.334, "c": 5.627, "beta": 111.7}, "sites": [["Sc", "4i", 0.1919, 0, 0.1109], ["Sc", "4i", 0.4177, 0, 0.6716], ["Rh", "2a", 0, 0, 0], ["Pd", "2c", 0, 0, 0.5], ["Pd", "4i", 0.2068, 0, 0.6182], ["Pd", "4i", 0.3873, 0, 0.1597]], "relaxed_in": "r²SCAN", "starting_structure": "a calculated one from the Alexandria database"}, "values": {"unscreened_plasma_energy_of_free_electrons_eV": 3.33, "least_unscreened_plasma_energy_over_polarisations_eV": 3.12, "polarisation_of_plasmon_and_onset": "none, as they are those of the mean ε", "lowest_plasmon_eV": 10.43, "interband_onset_eV": null, "reflectance_percent": {"450 nm": 44, "550 nm": 48, "633 nm": 51, "650 nm": 52}, "permittivity_at_633_nm": {"ε1": -0.95, "ε2": 16}, "interband_ε2": {"0.5 eV": 94, "0.75 eV": 46, "1 eV": 33, "1.25 eV": 25, "1.5 eV": 21, "2 eV": 16, "3 eV": 11, "5 eV": 12}, "plasmonic_quality_−ε1/ε2_at_633_nm": 0.06, "colour_CIELAB": {"L*": 75, "a*": 1, "b*": 5, "C*": 5}, "sunlight_absorbed_by_an_opaque_piece_percent": 44, "daylight_through_a_10_nm_film_percent": 30, "width_of_hyperbolic_range_eV": 0.0, "absorption_of_a_small_sphere_in_water_um2_per_um3": {"400 to 700 nm": 18, "700 to 1350 nm": 6.2}, "mean_interband_ε2_from_800_to_2500_nm": 38}, "ground_state": {"method": "r²SCAN", "program": "dft", "energy_above_hull_meV_per_atom": 44, "magnetic_order": "none"}, "notes_on_the_results": {"notes": ["The free electrons' plasma energy is 3.33 eV (3.5 nearly perpendicular to the ab plane, 3.4 along b and 3.1 at 10° from a). The mean ε₁ first rises through zero at 2.30 eV, but with an ε₂ of 14 that is too damped to count as a plasmon. The lowest zero that is sharp, or has little loss, is the plasmon at 10.43 eV.", "Up to 8 eV, the mean ε₂ of the transitions between bands has a local peak of 13 at 4.7 eV. It is already over 1 at 0.3 eV, the lowest energy that is looked at, so no onset is given. A clear window, in which it stays under 1 just above the plasmon, is looked for only where the plasmon lies under 5 eV.", "At 633 nm, depending on the polarisation, the reflectance runs from 49 to 55%, a contrast of 5 points by the unrounded values.", "The absorption of a small sphere of it in water has no strong, clear peak between 0.5 and 5 eV, but rises to 43 μm² per μm³ by 5 eV. The sphere's plasmon needs ε₁ near −3.5 and a small ε₂.", "From 1.98 eV to 2.86 eV, ε₁ is negative for one polarisation and positive for another, and that is the widest of several such stretches. But to count as hyperbolic it has to be larger in size than ε₂ in both, and no such range is 0.05 eV wide. Within that stretch it comes nearest at 2.24 eV, where ε is −2.8 + 15i along c and 2.7 + 13i perpendicular to the bc plane."]}, "run_times": {"this_property": ["r²SCAN single point with independent-particle optics (10 atoms, 384 k-points, 177 bands, k·p interpolation between the k-points): 52 s on 16 vCPUs (AMD EPYC)."]}}